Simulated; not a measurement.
{"formula": "Sr2AgZn", "space_group": "Amm2", "property": "plasma frequency and Fermi velocity", "method": {"name": "r²SCAN", "program": "The DFT code and BoltzTraP2 26.3.1", "known_error": "In our tests on 28 metals, its plasma frequencies missed the measured ones by 13% in the median and were mostly too high, most of all in the magnets Fe and FeSn, at 1.7 and 2.6 times the measured."}, "notes": ["BoltzTraP2 interpolated the bands from 268 irreducible k-points. The sums over the Fermi surface are at 300 K, without spin–orbit coupling. The plasma frequency is Drude's, unscreened. All electrons are taken to have one mean free path λ, which isn't calculated. Correlations that make electrons heavier are left out."], "structure": {"cell": {"a": 4.633, "b": 4.573, "c": 11.939}, "sites": [["Sr", "2a", 0, 0, 0], ["Sr", "2b", 0.5, 0, 0.2839], ["Ag", "2a", 0, 0, 0.7014], ["Zn", "2b", 0.5, 0, 0.5807]], "relaxed_in": "r²SCAN", "starting_structure": "a calculated one from the Open Quantum Materials Database"}, "values": {"plasma_frequency_eV": 3.85, "rms_fermi_velocity_1e5_m_per_s": 5.11, "resistivity_times_mean_free_path_1e-16_ohm_m2": 19.6, "lowest_plasma_frequency_eV": 3.15, "highest_plasma_frequency_eV": 4.53, "resistivity_times_mean_free_path_along_best_axis_1e-16_ohm_m2": 15.3, "resistivity_times_mean_free_path_along_worst_axis_1e-16_ohm_m2": 28.0}, "ground_state": {"method": "r²SCAN", "program": "dft", "energy_above_hull_meV_per_atom": 3, "magnetic_order": "none"}, "notes_on_the_results": {"notes": ["The plasma frequency is 4.53 eV along a, 3.76 along b and 3.15 along c, with a root mean square of 3.85. On their own k-mesh, these sums have 0.69 states per eV and atom at the Fermi level.", "The resistivity times λ is 15.3 × 10⁻¹⁶ Ω m² along a, 19.3 along b and 28.0 along c, with a harmonic mean of 19.6."]}, "run_times": {"this_property": ["r²SCAN single point with band energies, 3 runs (4 atoms, 420 k-points): from 20 s (bands at 112 k-points) to 41 s (bands at 320 k-points) on 4 vCPUs (AMD EPYC), summing to 91 s.", "BoltzTraP2, band interpolation and Boltzmann transport, 2 runs (4 atoms, 4 bands): 5 s (112 irreducible k-points) and 6 s (268 irreducible k-points) on 4 vCPUs (Intel Xeon).", "Together these used 6.8 vCPU-minutes."]}}